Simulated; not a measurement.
{"series": "Ions by the loss of dmae from M(dmae), in the gas", "what_changes": "the central atom, M", "about": "These values are gathered from the members' own records, and the series may have further members that aren't given here. A pair of members is compared in the methods that have both. The methods disagree on it if two put it in opposite orders, each by more than any stated margin, and it's otherwise too close to tell if one is within that margin. Signs are counted likewise. A percentage is null where the mean size is within the margin. Agreement between methods doesn't show that they're right.", "quantities": [{"quantity": "the threshold at 0 K of dissociative attachment, with the electron on what is lost, in eV", "methods_and_checks": ["A threshold is the least energy that an electron has to bring for the parts at rest, with no barrier or resonance calculated, and a negative one means that the step gives out energy. Single points in PySCF, in a triple-zeta basis with diffuse functions (quadruple zeta for CCSD(T)), on ωB97X-D3(BJ) structures, with a shared spin–orbit shift and, unless the value is vertical, zero-point energy. A member may never have been made. Each ion has the lowest form that any start reached. Other isomers weren't searched for, and may lie lower. Thresholds of attachment aren't checked against measurements."], "members": [{"member": "e⁻ + Li(dmae) → Li + dmae⁻", "ωB97M-V": 2.52, "PBE0-D3(BJ)": 2.36, "r²SCAN-D4": 2.3, "B2GP-PLYP-D3(BJ)": 2.51, "CCSD(T)": 2.55}, {"member": "e⁻ + Mo(dmae) → Mo + dmae⁻", "ωB97M-V": 1.56, "PBE0-D3(BJ)": 1.51, "r²SCAN-D4": 1.49, "B2GP-PLYP-D3(BJ)": 1.72, "CCSD(T)": 1.61}, {"member": "e⁻ + Ru(dmae) → Ru + dmae⁻", "note": "The quartet of Ru(dmae) lies too close to its doublet to be sure of its spin. In the reference determinant of CCSD(T), Ru(dmae) is a mixture of spins (⟨S²⟩ is 0.94, against 0.75 for a pure doublet), which makes CCSD(T) and B2GP-PLYP-D3(BJ) less sure. Its own record has more doubts.", "ωB97M-V": 1.66, "PBE0-D3(BJ)": 1.37, "r²SCAN-D4": 1.55, "B2GP-PLYP-D3(BJ)": 1.52, "CCSD(T)": 1.59}, {"member": "e⁻ + Rh(dmae) → Rh + dmae⁻", "note": "The triplet of Rh(dmae) lies too close to its singlet to be sure of its spin. In ωB97M-V, Rh(dmae) is a mixture of spins (⟨S²⟩ is 0.29, against 0.00 for a pure singlet), and no energy is corrected for that. Its own record has more doubts.", "ωB97M-V": 1.67, "PBE0-D3(BJ)": 1.42, "r²SCAN-D4": 1.56, "B2GP-PLYP-D3(BJ)": 1.53, "CCSD(T)": 1.64}, {"member": "e⁻ + Ir(dmae) → Ir + dmae⁻", "ωB97M-V": 1.61, "PBE0-D3(BJ)": 1.56, "r²SCAN-D4": 1.74, "B2GP-PLYP-D3(BJ)": 1.83, "CCSD(T)": 1.82}, {"member": "e⁻ + Ag(dmae) → Ag + dmae⁻", "ωB97M-V": 0.54, "PBE0-D3(BJ)": 0.32, "r²SCAN-D4": 0.4, "B2GP-PLYP-D3(BJ)": 0.47, "CCSD(T)": 0.52}, {"member": "e⁻ + Zn(dmae) → Zn + dmae⁻", "ωB97M-V": -0.12, "PBE0-D3(BJ)": -0.03, "r²SCAN-D4": 0.08, "B2GP-PLYP-D3(BJ)": 0.0}, {"member": "e⁻ + Al(dmae) → Al + dmae⁻", "ωB97M-V": 3.59, "PBE0-D3(BJ)": 3.45, "r²SCAN-D4": 3.4, "B2GP-PLYP-D3(BJ)": 3.56, "CCSD(T)": 3.55}, {"member": "e⁻ + Ga(dmae) → Ga + dmae⁻", "ωB97M-V": 2.65, "PBE0-D3(BJ)": 2.64, "r²SCAN-D4": 2.66, "B2GP-PLYP-D3(BJ)": 2.8, "CCSD(T)": 2.72}, {"member": "e⁻ + In(dmae) → In + dmae⁻", "ωB97M-V": 2.06, "PBE0-D3(BJ)": 2.02, "r²SCAN-D4": 2.04, "B2GP-PLYP-D3(BJ)": 2.2, "CCSD(T)": 2.11}], "agreement": {"margin": 0.05, "all methods": {"on_each_member's_sign": {"agree": 9, "disagree": 1}, "on_each_pair's_order": {"agree": 39, "disagree": 3, "too_close_to_tell": 3}}, "PBE0-D3(BJ) against ωB97M-V": {"on_each_member's_sign": {"agree": 9, "disagree": 0, "too_close_to_tell": 1}, "on_each_pair's_order": {"agree": 39, "disagree": 3, "too_close_to_tell": 3}, "mean_difference": -0.112, "mean_absolute_difference_as_percent_of_the_mean_size": 7.2, "mean_absolute_difference_in_changes_between_members_as_percent_of_their_mean_size": 11.8}, "r²SCAN-D4 against ωB97M-V": {"on_each_member's_sign": {"agree": 9, "disagree": 1}, "on_each_pair's_order": {"agree": 41, "disagree": 1, "too_close_to_tell": 3}, "mean_difference": -0.052, "mean_absolute_difference_as_percent_of_the_mean_size": 6.7, "mean_absolute_difference_in_changes_between_members_as_percent_of_their_mean_size": 13.0}, "B2GP-PLYP-D3(BJ) against ωB97M-V": {"on_each_member's_sign": {"agree": 9, "disagree": 0, "too_close_to_tell": 1}, "on_each_pair's_order": {"agree": 39, "disagree": 3, "too_close_to_tell": 3}, "mean_difference": 0.04, "mean_absolute_difference_as_percent_of_the_mean_size": 6.6, "mean_absolute_difference_in_changes_between_members_as_percent_of_their_mean_size": 13.0}, "CCSD(T) against ωB97M-V": {"on_each_member's_sign": {"agree": 9, "disagree": 0}, "on_each_pair's_order": {"agree": 30, "disagree": 1, "too_close_to_tell": 5}, "mean_difference": 0.0278, "mean_absolute_difference_as_percent_of_the_mean_size": 3.2, "mean_absolute_difference_in_changes_between_members_as_percent_of_their_mean_size": 9.5}}}, {"quantity": "the threshold at 0 K of dissociative ionisation, in eV", "methods_and_checks": ["A threshold is the least energy that an electron has to bring for the parts at rest, with no barrier or resonance calculated, and a negative one means that the step gives out energy. Single points in PySCF, in a triple-zeta basis with diffuse functions (quadruple zeta for CCSD(T)), on ωB97X-D3(BJ) structures, with a shared spin–orbit shift and, unless the value is vertical, zero-point energy. A member may never have been made. Each ion has the lowest form that any start reached. Other isomers weren't searched for, and may lie lower. The check that follows covers only the members that are marked as within it. On 16 measured thresholds of dissociative ionisation (of halomethanes, three hydrides and three carbonyls), ωB97M-V is off by a mean of 0.25 eV (2.1%), which passes the limit of 3% that was set beforehand, as do its trends."], "members": [{"member": "e⁻ + Li(dmae) → Li⁺ + dmae + 2 e⁻", "ωB97M-V": 9.61, "PBE0-D3(BJ)": 9.49, "r²SCAN-D4": 9.19, "B2GP-PLYP-D3(BJ)": 9.79, "CCSD(T)": 9.77}, {"member": "e⁻ + Mo(dmae) → Mo⁺ + dmae + 2 e⁻", "ωB97M-V": 10.21, "PBE0-D3(BJ)": 10.26, "r²SCAN-D4": 10.47, "B2GP-PLYP-D3(BJ)": 10.51, "CCSD(T)": 10.53}, {"member": "e⁻ + Ru(dmae) → Ru⁺ + dmae + 2 e⁻", "note": "ωB97M-V is 0.37 eV from CCSD(T) for this value, so the main value is unsure. CCSD(T) is unsure, since its triples move it by 0.65 eV for this value. Its own record has more doubts.", "ωB97M-V": 10.27, "PBE0-D3(BJ)": 10.24, "r²SCAN-D4": 10.57, "B2GP-PLYP-D3(BJ)": 10.5, "CCSD(T)": 10.64}, {"member": "e⁻ + Rh(dmae) → Rh⁺ + dmae + 2 e⁻", "note": "ωB97M-V is 0.40 eV from CCSD(T) for this value, so the main value is unsure. The triplet of Rh(dmae) lies too close to its singlet to be sure of its spin. Its own record has more doubts.", "ωB97M-V": 10.52, "PBE0-D3(BJ)": 10.51, "r²SCAN-D4": 10.77, "B2GP-PLYP-D3(BJ)": 10.75, "CCSD(T)": 10.92}, {"member": "e⁻ + Ir(dmae) → Ir⁺ + dmae + 2 e⁻", "note": "The methods disagree on the spin of Ir⁺: the triplet is lower in ωB97M-V, by up to 0.13 eV. The relaxed Ir⁺ is taken as the quintet in every method. CCSD(T) is unsure, since its triples move it by 0.72 eV for this value.", "ωB97M-V": 12.21, "PBE0-D3(BJ)": 11.98, "r²SCAN-D4": 12.09, "B2GP-PLYP-D3(BJ)": 12.46, "CCSD(T)": 12.33}, {"member": "e⁻ + Ag(dmae) → Ag⁺ + dmae + 2 e⁻", "note": "ωB97M-V is 0.37 eV from CCSD(T) for this value, so the main value is unsure.", "ωB97M-V": 9.54, "PBE0-D3(BJ)": 9.52, "r²SCAN-D4": 9.69, "B2GP-PLYP-D3(BJ)": 9.85, "CCSD(T)": 9.91}, {"member": "e⁻ + Zn(dmae) → Zn⁺ + dmae + 2 e⁻", "ωB97M-V": 11.04, "PBE0-D3(BJ)": 10.83, "r²SCAN-D4": 11.01, "B2GP-PLYP-D3(BJ)": 11.1}, {"member": "e⁻ + Al(dmae) → Al⁺ + dmae + 2 e⁻", "note": "ωB97M-V is 0.38 eV from CCSD(T) for this value, so the main value is unsure.", "ωB97M-V": 10.98, "PBE0-D3(BJ)": 11.1, "r²SCAN-D4": 11.06, "B2GP-PLYP-D3(BJ)": 11.26, "CCSD(T)": 11.36}, {"member": "e⁻ + Ga(dmae) → Ga⁺ + dmae + 2 e⁻", "ωB97M-V": 10.3, "PBE0-D3(BJ)": 10.24, "r²SCAN-D4": 10.32, "B2GP-PLYP-D3(BJ)": 10.57, "CCSD(T)": 10.53}, {"member": "e⁻ + In(dmae) → In⁺ + dmae + 2 e⁻", "ωB97M-V": 9.55, "PBE0-D3(BJ)": 9.41, "r²SCAN-D4": 9.45, "B2GP-PLYP-D3(BJ)": 9.75, "CCSD(T)": 9.71}], "agreement": {"margin": 0.05, "all methods": {"on_each_member's_sign": {"agree": 10, "disagree": 0}, "on_each_pair's_order": {"agree": 38, "disagree": 5, "too_close_to_tell": 2}}, "PBE0-D3(BJ) against ωB97M-V": {"on_each_member's_sign": {"agree": 10, "disagree": 0}, "on_each_pair's_order": {"agree": 39, "disagree": 1, "too_close_to_tell": 5}, "mean_difference": -0.065, "mean_absolute_difference_as_percent_of_the_mean_size": 0.9, "mean_absolute_difference_in_changes_between_members_as_percent_of_their_mean_size": 14.1}, "r²SCAN-D4 against ωB97M-V": {"on_each_member's_sign": {"agree": 10, "disagree": 0}, "on_each_pair's_order": {"agree": 39, "disagree": 3, "too_close_to_tell": 3}, "mean_difference": 0.039, "mean_absolute_difference_as_percent_of_the_mean_size": 1.7, "mean_absolute_difference_in_changes_between_members_as_percent_of_their_mean_size": 27.2}, "B2GP-PLYP-D3(BJ) against ωB97M-V": {"on_each_member's_sign": {"agree": 10, "disagree": 0}, "on_each_pair's_order": {"agree": 39, "disagree": 2, "too_close_to_tell": 4}, "mean_difference": 0.231, "mean_absolute_difference_as_percent_of_the_mean_size": 2.2, "mean_absolute_difference_in_changes_between_members_as_percent_of_their_mean_size": 8.6}, "CCSD(T) against ωB97M-V": {"on_each_member's_sign": {"agree": 9, "disagree": 0}, "on_each_pair's_order": {"agree": 32, "disagree": 1, "too_close_to_tell": 3}, "mean_difference": 0.279, "mean_absolute_difference_as_percent_of_the_mean_size": 2.7, "mean_absolute_difference_in_changes_between_members_as_percent_of_their_mean_size": 13.9}}}, {"quantity": "the threshold at 0 K of dissociative attachment, with the electron on what remains, in eV", "methods_and_checks": ["A threshold is the least energy that an electron has to bring for the parts at rest, with no barrier or resonance calculated, and a negative one means that the step gives out energy. Single points in PySCF, in a triple-zeta basis with diffuse functions (quadruple zeta for CCSD(T)), on ωB97X-D3(BJ) structures, with a shared spin–orbit shift and, unless the value is vertical, zero-point energy. A member may never have been made. Each ion has the lowest form that any start reached. Other isomers weren't searched for, and may lie lower. Thresholds of attachment aren't checked against measurements."], "members": [{"member": "e⁻ + Li(dmae) → Li⁻ + dmae", "ωB97M-V": 3.79, "PBE0-D3(BJ)": 3.43, "r²SCAN-D4": 3.36, "B2GP-PLYP-D3(BJ)": 3.89, "CCSD(T)": 3.77}, {"member": "e⁻ + Mo(dmae) → Mo⁻ + dmae", "ωB97M-V": 2.68, "PBE0-D3(BJ)": 2.72, "r²SCAN-D4": 2.67, "B2GP-PLYP-D3(BJ)": 2.97, "CCSD(T)": 2.75}, {"member": "e⁻ + Ru(dmae) → Ru⁻ + dmae", "note": "The quartet of Ru(dmae) lies too close to its doublet to be sure of its spin. In the reference determinant of CCSD(T), Ru(dmae) is a mixture of spins (⟨S²⟩ is 0.94, against 0.75 for a pure doublet), which makes CCSD(T) and B2GP-PLYP-D3(BJ) less sure. Its own record has more doubts.", "ωB97M-V": 2.44, "PBE0-D3(BJ)": 2.16, "r²SCAN-D4": 2.21, "B2GP-PLYP-D3(BJ)": 2.49, "CCSD(T)": 2.4}, {"member": "e⁻ + Rh(dmae) → Rh⁻ + dmae", "note": "The triplet of Rh(dmae) lies too close to its singlet to be sure of its spin. In ωB97M-V, Rh(dmae) is a mixture of spins (⟨S²⟩ is 0.29, against 0.00 for a pure singlet), and no energy is corrected for that. Its own record has more doubts.", "ωB97M-V": 2.4, "PBE0-D3(BJ)": 2.08, "r²SCAN-D4": 2.06, "B2GP-PLYP-D3(BJ)": 2.38, "CCSD(T)": 2.35}, {"member": "e⁻ + Ir(dmae) → Ir⁻ + dmae", "ωB97M-V": 1.95, "PBE0-D3(BJ)": 1.71, "r²SCAN-D4": 1.66, "B2GP-PLYP-D3(BJ)": 2.15, "CCSD(T)": 2.0}, {"member": "e⁻ + Ag(dmae) → Ag⁻ + dmae", "ωB97M-V": 1.19, "PBE0-D3(BJ)": 0.77, "r²SCAN-D4": 0.68, "B2GP-PLYP-D3(BJ)": 1.14, "CCSD(T)": 1.07}, {"member": "e⁻ + Al(dmae) → Al⁻ + dmae", "ωB97M-V": 5.0, "PBE0-D3(BJ)": 4.51, "r²SCAN-D4": 4.32, "B2GP-PLYP-D3(BJ)": 5.08, "CCSD(T)": 4.96}, {"member": "e⁻ + Ga(dmae) → Ga⁻ + dmae", "note": "One determinant may give only part of the spin–orbit lowering of the free Ga⁻, so thresholds that produce it may be too high.", "ωB97M-V": 4.21, "PBE0-D3(BJ)": 3.87, "r²SCAN-D4": 3.74, "B2GP-PLYP-D3(BJ)": 4.45, "CCSD(T)": 4.31}, {"member": "e⁻ + In(dmae) → In⁻ + dmae", "note": "One determinant may give only part of the spin–orbit lowering of the free In⁻, so thresholds that produce it may be too high.", "ωB97M-V": 3.55, "PBE0-D3(BJ)": 3.21, "r²SCAN-D4": 3.09, "B2GP-PLYP-D3(BJ)": 3.79, "CCSD(T)": 3.65}], "agreement": {"margin": 0.05, "all methods": {"on_each_member's_sign": {"agree": 9, "disagree": 0}, "on_each_pair's_order": {"agree": 35, "disagree": 0, "too_close_to_tell": 1}}, "PBE0-D3(BJ) against ωB97M-V": {"on_each_member's_sign": {"agree": 9, "disagree": 0}, "on_each_pair's_order": {"agree": 35, "disagree": 0, "too_close_to_tell": 1}, "mean_difference": -0.306, "mean_absolute_difference_as_percent_of_the_mean_size": 10.4, "mean_absolute_difference_in_changes_between_members_as_percent_of_their_mean_size": 11.0}, "r²SCAN-D4 against ωB97M-V": {"on_each_member's_sign": {"agree": 9, "disagree": 0}, "on_each_pair's_order": {"agree": 35, "disagree": 0, "too_close_to_tell": 1}, "mean_difference": -0.38, "mean_absolute_difference_as_percent_of_the_mean_size": 12.6, "mean_absolute_difference_in_changes_between_members_as_percent_of_their_mean_size": 15.4}, "B2GP-PLYP-D3(BJ) against ωB97M-V": {"on_each_member's_sign": {"agree": 9, "disagree": 0}, "on_each_pair's_order": {"agree": 35, "disagree": 0, "too_close_to_tell": 1}, "mean_difference": 0.126, "mean_absolute_difference_as_percent_of_the_mean_size": 4.7, "mean_absolute_difference_in_changes_between_members_as_percent_of_their_mean_size": 10.2}, "CCSD(T) against ωB97M-V": {"on_each_member's_sign": {"agree": 9, "disagree": 0}, "on_each_pair's_order": {"agree": 35, "disagree": 0, "too_close_to_tell": 1}, "mean_difference": 0.00556, "mean_absolute_difference_as_percent_of_the_mean_size": 2.2, "mean_absolute_difference_in_changes_between_members_as_percent_of_their_mean_size": 6.3}}}]}